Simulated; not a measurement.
{"formula": "Pd9InAl2", "space_group": "P4/mmm", "property": "optical response and colour of a metal", "method": {"name": "r²SCAN", "program": "dft", "known_error": "In our tests on 21 metals, its reflectance near 633 nm missed the measured one by 4 percentage points in the median, but by 19 to 28 in copper, TiN and AuAl₂, and in an earlier test by 38 in VN."}, "notes": ["The spectrum is that of independent particles, without local fields or spin–orbit coupling. The free electrons' damping isn't calculated, but taken as 0.1 eV. The transitions between bands are smeared by 0.1 eV, and their lifetimes, which would smooth peaks and dips, are left out.", "A reflectance is a flat surface's at normal incidence, and the colour is that of its mirror reflection in daylight. They and ε are means over polarisations. The film is free-standing and has that mean ε, and the sunlight is AM1.5G. The sphere is far smaller than the wavelength, and a value for a range is a mean over photon energy.", "The lowest plasmon is taken as the first energy at which ε₁ rises through zero with an ε₂ under 2, or under 5 if that zero is sharp."], "values": {"unscreened_plasma_energy_of_free_electrons_eV": 5.12, "least_unscreened_plasma_energy_over_polarisations_eV": 4.95, "polarisation_of_plasmon_and_onset": "none, as they are those of the mean ε", "lowest_plasmon_eV": null, "interband_onset_eV": null, "reflectance_percent": {"450 nm": 61, "550 nm": 66, "633 nm": 63, "650 nm": 62}, "permittivity_at_633_nm": {"ε1": -3.4, "ε2": 33}, "interband_ε2": {"0.5 eV": 33, "0.75 eV": 23, "1 eV": 23, "1.25 eV": 26, "1.5 eV": 25, "2 eV": 32, "3 eV": 12, "5 eV": 5.7}, "plasmonic_quality_−ε1/ε2_at_633_nm": 0.1, "colour_CIELAB": {"L*": 85, "a*": -3, "b*": 3, "C*": 5}, "sunlight_absorbed_by_an_opaque_piece_percent": 37, "daylight_through_a_10_nm_film_percent": 16, "width_of_hyperbolic_range_eV": 0.0, "absorption_of_a_small_sphere_in_water_um2_per_um3": {"400 to 700 nm": 14, "700 to 1350 nm": 5.0}, "mean_interband_ε2_from_800_to_2500_nm": 25}, "structure": {"cell": {"a": 3.923, "c": 11.699}, "sites": [["Pd", "1a", 0, 0, 0], ["Pd", "2e", 0, 0.5, 0.5], ["Pd", "2g", 0, 0, 0.3387], ["Pd", "4i", 0, 0.5, 0.1772], ["In", "1c", 0.5, 0.5, 0], ["Al", "2h", 0.5, 0.5, 0.3367]], "relaxed_in": "r²SCAN", "starting_structure": "a calculated one from the Alexandria database"}, "ground_state": {"method": "r²SCAN", "program": "dft", "energy_above_hull_meV_per_atom": 45, "magnetic_order": "none"}, "notes_on_the_results": {"notes": ["The free electrons' plasma energy is 5.12 eV (5.2 across c and 4.9 along c). The mean ε₁ first rises through zero at 1.31 eV, but with an ε₂ of 26 that is too damped to count as a plasmon. The mean ε has no plasmon up to 24 eV.", "Up to 8 eV, the mean ε₂ of the transitions between bands has local peaks of 33 at 1.9 eV and 6.6 at 4.7 eV. It is already over 1 at 0.3 eV, the lowest energy that is looked at, so no onset is given.", "Between 0.5 and 5 eV, a small sphere of it in water absorbs with its most prominent peak at 4.24 eV, where its cross-section for each volume is 79 μm² per μm³ and ε is −2.1 + 5.2i. The sphere's plasmon needs ε₁ near −3.5 and a small ε₂."]}, "run_times": {"this_property": ["r²SCAN single point with independent-particle optics (12 atoms, 324 k-points, 162-point k-mesh for the optics, 192 bands, k·p interpolation between the k-points): 3.3 min on 4 vCPUs (AMD EPYC)."]}}